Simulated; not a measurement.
{"step": "CHCCHCCH* → CHCCHCC* + H*", "face": "IrAl(110)", "about": "Part of a network of reactions for the thermal atomic layer deposition of IrAl on itself. The slab was cut from the crystal at rev-vdW-DF2's lattice (a = 3.006 Å), and is 6.5 Å thick, with its lowest 50% of atoms held and Al and Ir outermost. In rev-vdW-DF2 it had the lowest surface energy, by only 1 to 3%, of 8 endings of 5 low-index faces that aren't polar, each in its smallest cell, at chemical potentials midway between those of the film's equilibria with its two neighbouring solids. In rev-vdW-DF2's tests of this slab with Cl, CO and an adatom, a finer k-mesh than the energies' moved an energy of adsorption by up to 0.04 eV (2.2%), a wider cell (where the site was the same) by 0.02 eV (1.0%), and more held layers by 0.08 eV (4.1%), where the percentages are of those energies' mean size.", "method": "Plane-wave PAW DFT in our DFT code. rev-vdW-DF2 made the structures and vibrations, from starts that learned potentials proposed, and r²SCAN+rVV10, optB88-vdW and RPBE are single points on those structures. optB88-vdW is close kin to rev-vdW-DF2, so their agreement shows little, and RPBE has no dispersion, so it binds large fragments too weakly. A star marks what is adsorbed. Each fragment is alone in its cell on a clean face, where a film that grows is crowded and rough. Energies are electronic, with no zero-point energy unless they say so. The slab is Al32Ir32, with its lowest 32 atoms held, in a cell of 1.02 nm² by 22.5 Å, with a dipole correction. Its k-mesh is 2×2 shifted for structures and 3×3 for energies, which are extrapolated from a Gaussian smearing of 0.2 eV. Each energy had a search for lower electronic states. rev-vdW-DF2's also tested for a magnet, and the other methods have spin only where it found one. Wavenumbers are with the slab held still, so by the reduced mass the stretch of a bond to one of its atoms is too low, by up to about half where that atom is much the lighter. Reactants and products are each at their lowest found, and apart, from runs that aren't among those timed here. Atoms count as bonded within 1.22 times the sum of their covalent radii plus 0.1 Å, and hollows of different stacking aren't told apart.", "search": "The learned potential PET-MAD began 18 scans and 40 guesses with the bonds half made, and refined the lowest, which it also tried at 24 other places. Another learned potential climbed from 32 copies of the lowest tops. DFT tried 3 of the lowest paths, and a lower one may exist. Moves between sites and conformers are taken to be faster than the step. One calculator jumped between all these structures, which is the likely cause of any warning on its trajectory's energy.", "known_errors": ["Against 15 barriers of small molecules on Ru, Rh, Ir and NiAl, derived from measurements (three are those of functionals that match molecular beams, one of them RPBE), the mean absolute error was 0.41 eV (46% of the mean size) in rev-vdW-DF2, 0.50 (55%) in r²SCAN+rVV10, 0.35 (39%) in optB88-vdW and 0.16 (18%) in RPBE. On average rev-vdW-DF2 put the 7 from the gas 0.56 eV (77%) too low, the 5 splittings on the surface 0.29 eV (31%) too low and the 3 recombinations 0.28 eV (22%) too high. In rev-vdW-DF2, 29 differences between them of over 0.2 eV (0.87 on average) were 58% off, and 86% had the right sign. So rev-vdW-DF2 missed our pass mark (0.2 eV and 25%, with differences under 50% off and 85% right in sign). RPBE met it. Trends between faces are barely tested. No measured case had a halogen, a precursor or a large ligand, or was on Mo or a silicide.", "A random 162 steps were searched again on PET-MAD alone, about three times as hard and from another seed. In rev-vdW-DF2 its top was over 0.1 eV lower (about 14% of a typical barrier) in 24, and that much higher in 11. Only 10 of the lower ones were converged saddles that lead to the products, and those were at most 0.5 eV lower.", "As a test of the program alone, VASP made r²SCAN+rVV10 single points on the same structures for 1099 steps of smaller fragments without spin. Its barriers differed from our DFT code's by a mean 0.004 eV (0.6% of their mean size), and by at most 0.03."], "outcome": "The top is a saddle that was converged on DFT's forces, with a negative curvature along its mode. DFT relaxations from its two sides gave the structures before and after it. Those could stop at 0.05 eV/Å, so either may be a shelf and no true minimum.", "top_above_the_reactants_eV": {"rev-vdW-DF2": 1.25, "r²SCAN+rVV10": 1.31, "optB88-vdW": 1.23, "RPBE": 1.25, "range": "0.08 eV, 6% of their mean size (0.08 eV without RPBE)"}, "reaction_energy_eV": {"rev-vdW-DF2": 0.14, "r²SCAN+rVV10": 0.01, "optB88-vdW": 0.19, "RPBE": 0.15, "range": "0.18 eV, 147% of their mean size (0.18 eV without RPBE)", "signs": "too near zero to tell"}, "rates": {"about": "By transition-state theory, at kT/h over the highest in free energy of the top and the two sides, with no tunnelling, diffusion or count of equivalent paths. Where two fragments meet, a constant is per site, and is to be multiplied by both coverages. The adsorbate's atoms vibrate harmonically on a rigid slab, with imaginary modes and those under 50 cm⁻¹ raised to that, which understates the entropy of what is loosely bound.", "°C": [200, 300, 400], "forward": {"rev-vdW-DF2_zero_point_change_to_the_top_eV": -0.16, "rev-vdW-DF2_prefactor_over_the_top_at_300_°C_per_s": "2.0e+13", "log10_rate_constant_per_s": {"rev-vdW-DF2": [1.5, 3.6, 5.2], "r²SCAN+rVV10": [0.9, 3.2, 4.8], "optB88-vdW": [1.8, 3.9, 5.3], "RPBE": [1.5, 3.6, 5.2], "range": [0.9, 0.7, 0.5], "range_without_RPBE": [0.9, 0.7, 0.5]}}, "backward": {"rev-vdW-DF2_zero_point_change_to_the_top_eV": -0.02, "rev-vdW-DF2_prefactor_over_the_top_at_300_°C_per_s": "2.8e+12", "log10_rate_constant_per_s": {"rev-vdW-DF2": [0.9, 2.9, 4.3], "r²SCAN+rVV10": [-1.1, 1.3, 2.9], "optB88-vdW": [1.6, 3.5, 4.8], "RPBE": [0.9, 2.9, 4.3], "range": [2.7, 2.2, 1.9], "range_without_RPBE": [2.7, 2.2, 1.9]}}}, "in_rev-vdW-DF2": {"apart": {"CHCCHCCH*": "C to 2 Ir; C to 1 Al and 1 Ir (×3); C to 1 Al", "CHCCHCC*": "C to 1 Al and 2 Ir; C to 1 Al and 1 Ir (×2); C to 2 Ir", "H*": "H to 1 Ir"}, "along_the_path": {"before": {"eV_against_the_top_on_the_structures_mesh": -0.05, "parting_C7–H8_Å": 1.12, "bonded": "C to 1 Al and 1 Ir (×3)"}, "top": {"eV_against_the_top_on_the_structures_mesh": 0.0, "parting_C7–H8_Å": 1.38, "bonded": "C to 1 Al and 1 Ir (×2); C to 1 Al; C to 1 Al and 2 Ir; H to 1 Ir"}, "after": {"eV_against_the_top_on_the_structures_mesh": -0.59, "parting_C7–H8_Å": 2.5, "bonded": "C to 1 Al and 1 Ir (×2); C to 1 Al; C to 1 Al and 2 Ir; H to 1 Ir"}}, "at_the_top": {"bonds_to_the_slab_Å": {"C1–Ir(s)": [2.09], "C1–Al(s)": [2.27], "C3–Ir(s)": [2.1], "C3–Al(s)": [2.3], "C6–Al(s)": [2.4], "C7–Ir(s)": [2.09, 2.22], "C7–Al(s)": [2.16], "H8–Ir(s)": [1.73]}, "own_bonds_Å": {"C1–H2": 1.1, "C1–C3": 1.39, "C3–C4": 1.46, "C4–H5": 1.1, "C4–C6": 1.34, "C6–C7": 1.32, "C7–H8": 1.38}, "bader_charge_e": -1.35, "bader_charges_e": {"C1": -0.41, "H2": 0.04, "C3": -0.34, "C4": 0.06, "H5": 0.07, "C6": -0.32, "C7": -0.48, "H8": 0.03}, "work_function_eV": {"clean": 5.22, "with_it": 4.66}, "d_band_centre_of_the_bonded_atoms_when_clean_eV": -1.69, "largest_move_of_a_slab_atom_Å": 0.27, "wavenumbers_cm-1": "407i 178 213 252 269 338 383 412 419 515 530 571 637 729 783 1008 1090 1121 1253 1324 1693 1759 2967 3015", "structure_Å": "C1 0.00 0.00 1.57; H2 -0.07 -0.66 2.45; C3 0.86 1.09 1.56; C4 1.95 1.21 2.53; H5 1.81 0.80 3.54; C6 3.18 1.46 2.07; C7 4.20 1.21 1.25; H8 5.38 1.85 1.57; Al(s) 1.51 -0.39 -0.08; Ir(s) -1.17 -0.17 -0.15; Ir(s) 0.47 2.19 -0.19; Al(s) 3.01 2.32 -0.17; Ir(s) 5.71 2.08 -0.11; Ir(s) 4.17 -0.30 -0.19"}}, "run_times": ["a search for a fragment's poses with the learned potential PET-MAD (72 atoms): 291 s on 16 vCPUs (AMD EPYC).", "a search for a step's saddles with the learned potential PET-MAD (72 atoms): 391 s on 16 vCPUs (Intel Xeon).", "rev-vdW-DF2 search for a saddle and its ends in our DFT code, with the learned potential PET-MAD choosing the steps, 2 runs (72 atoms): 294 to 638 s each on 16 vCPUs (AMD EPYC, Intel Xeon).", "rev-vdW-DF2 relaxation of a slab in our DFT code (64 atoms): 18 s on 16 vCPUs (AMD EPYC).", "rev-vdW-DF2 single point on a slab in our DFT code, with a search for lower electronic states, 3 runs (64 to 72 atoms): 18 to 173 s each on 16 vCPUs (AMD EPYC).", "r²SCAN+rVV10 single point on a slab in our DFT code, with a search for lower electronic states, 2 runs (64 to 72 atoms): 67 to 139 s each on 16 vCPUs (AMD EPYC, Intel Xeon).", "optB88-vdW single point on a slab in our DFT code, with a search for lower electronic states, 2 runs (64 to 72 atoms): 24 to 177 s each on 16 vCPUs (AMD EPYC, Intel Xeon).", "RPBE single point on a slab in our DFT code, with a search for lower electronic states, 2 runs (64 to 72 atoms): 18 to 75 s each on 16 vCPUs (AMD EPYC, Intel Xeon).", "searches for saddles and their ends with a learned potential, and not DFT (72 atoms): 5 s on one shared H100.", "rev-vdW-DF2 force constants of an adsorbate by finite differences in our DFT code, 2 runs (72 atoms): 184 to 247 s each on 16 vCPUs (AMD EPYC)."]}